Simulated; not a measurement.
{"formula": "Au2SeCl6", "space_group": "C2/c", "property": "orbital make-up of the electronic states", "method": {"name": "r²SCAN+rVV10, with Löwdin's projections of the states", "program": "our DFT code", "known_error": "In our tests on 61 crystals, our DFT code and VASP agreed within 0.05 eV on a centre and 1 point on a share nine times in ten, but another choice of orbitals often changes a share by 10 to 60% of itself, and typically moves a centre by 0.1 eV, or by 0.3 for an early metal's d and 0.7 for a metal's p."}, "notes": ["Our DFT code projects the states on free atoms' orbitals, made orthogonal by Löwdin's method, and our own script averages over energy, so counts and shares are approximate.", "A shell's centre is the mean energy of the middle 80% of its filled states, over all its element's atoms, and its marks are the means around their 10% and 90% points. Its count includes its share of the bonds, so a formally empty shell has one too.", "Energies are from the valence-band top, and states are counted down to −12 eV, or −17 for Se 4p and Cl 3p. A shell may have gaps between its marks, so its centre is a mean and needn't be a level. Weight in a distant band can pull a mark far out, and the centre too.", "The shares of the highest filled and the lowest empty state are means over any states that are degenerate with them. Those within 0.3 eV can differ, since a flatter band nearby can outweigh that state.", "The rest of the states lies in shells that aren't named, such as most elements' outer s, or in no orbital, as between the atoms. Most metals' empty p shells aren't projected on, so their neighbours' counts and shares take in part of that weight.", "These states are calculated without spin–orbit coupling, which would split Au 5d and Se 4p.", "The remaining notes are on the crystal's structure and ground state.", "In our tests on compounds of Rh, Ir, Pd, Pt or Au with oxygen or a halogen, the gap in r²SCAN+rVV10 was typically 30 to 50% narrower than HSE06's, which may itself be too wide.", "With spin–orbit coupling a gap in r²SCAN+rVV10 is usually too narrow, so it needn't be nearer the real one than the gap without."], "caution": "The crystal's structure or ground state is in some doubt; see the notes after the results.", "values": {"filled_shells": {"Au 5d": {"electrons_per_atom": 9.6, "centre_eV": -2.59, "lower_mark_eV": -5.0, "upper_mark_eV": -1.1}, "Se 4p": {"electrons_per_atom": 2.9, "centre_eV": null, "lower_mark_eV": null, "upper_mark_eV": -5.5}, "Cl 3p": {"electrons_per_atom": 5.3, "centre_eV": -3.5, "lower_mark_eV": -6.4, "upper_mark_eV": -1.7}}, "shares_within_0.3_eV_of_the_valence_band_top_percent": {"Au 5d": 61, "Cl 3p": 28, "the rest": 11}, "shares_within_0.3_eV_of_the_conduction_band_bottom_percent": {"Se 4p": 46, "Cl 3p": 45, "Au 5d": 1, "the rest": 9}, "shares_of_the_highest_filled_state_percent": {"Au 5d": 60, "Cl 3p": 29, "the rest": 10}, "shares_of_the_lowest_empty_state_percent": {"Cl 3p": 47, "Se 4p": 47, "the rest": 7}}, "structure": {"cell": {"a": 12.539, "b": 12.469, "c": 6.035, "beta": 98.03}, "sites": [["Au", "8f", 0.119, 0.0012, 0.3691], ["Se", "4e", 0, 0.4051, 0.25], ["Cl", "8f", 0.1051, 0.2888, 0.1176], ["Cl", "8f", 0.1199, 0.4259, 0.5998], ["Cl", "8f", 0.1274, 0.1411, 0.6243]], "relaxed_in": "r²SCAN+rVV10", "starting_structure": "a calculated one from the Alexandria database"}, "ground_state": {"method": "r²SCAN+rVV10", "program": "our DFT code", "energy_above_hull_meV_per_atom": 71, "magnetic_order": "none"}, "notes_on_the_results": {"notes": ["Part of Se 4p lies far down, among the s bands, which pull its lower mark down to −15.1 eV, and can pull its centre too, which comes out at −7.32 eV, so neither is given as a value.", "The remaining notes are on the crystal's structure and ground state.", "The crystal's relaxation moved far from the starting structure."]}, "run_times": {"this_property": ["Our DFT code, r²SCAN+rVV10 single point with density of states (18 atoms, 45 k-points, 490-point k-mesh for the density of states): 64 s on 16 vCPUs (Intel Xeon)."]}}